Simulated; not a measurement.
{"formula": "MgCd2Se2S", "space_group": "Cmc2_1", "property": "surface energy and band edges", "of": {"face": "(1 0 0)", "termination": "CdSe, with MgS at 2.04 Å beneath it as cut"}, "method": {"name": "r²SCAN+rVV10 on a slab, with HSE06 for the band edges that are marked so", "program": "dft", "known_error": "In our tests on ten faces, ionisation energies were on average 0.4 eV off in HSE06 and 0.8 in r²SCAN, and up to 1.1 and 1.7 too low (MgO), and seven faces' affinities 0.3 and 0.4 eV off on average, and up to 0.9 and 1.2; the surface energy is untested."}, "notes": ["The cut breaks 8.0 Cd–Se (2.64 Å) bonds per nm², for the two new faces together.", "The slab is bare and stoichiometric. A learned potential (PET-OMat) chose its cut and starting positions, from which r²SCAN+rVV10 relaxed it, with its middle held. A reconstruction may have been missed.", "The remaining notes are on the crystal's structure and ground state.", "The gap in r²SCAN+rVV10 is typically 20 to 30% too narrow, by our tests."], "structure": {"cell": {"a": 12.679, "b": 7.286, "c": 6.844}, "sites": [["Mg", "4a", 0, 0.153, 0], ["Cd", "8b", 0.1608, 0.3266, 0.4818], ["Se", "8b", 0.1607, 0.327, 0.869], ["S", "4a", 0, 0.1538, 0.3571]], "relaxed_in": "r²SCAN+rVV10", "starting_structure": "a calculated one from the Alexandria database", "slab": {"atoms": 36, "thickness_A": 19.0, "surface_cell": {"a": 6.84, "b": 7.29, "gamma": 90.0}}}, "values": {"surface_energy_J_per_m2": 0.47, "ionisation_energy_eV": 6.48, "electron_affinity_eV": 4.52, "ionisation_energy_hse06_eV": 6.78, "electron_affinity_hse06_eV": 4.32, "gap_at_face_eV": 1.96, "tensile_surface_stress_averaged_over_directions_N_per_m": 0.4, "outer_atoms_move_out_from_slab_middle_A": {"Se": 0.19, "Cd": -0.5}}, "ground_state": {"method": "r²SCAN+rVV10", "program": "dft", "energy_above_hull_meV_per_atom": 42, "magnetic_order": "none"}, "run_times": {"this_property": ["The learned potential PET-OMat, first guess at the structure, which DFT may not use (12 atoms): 9 s on 4 vCPUs (AMD EPYC).", "The learned potential PET-OMat, screening and relaxations of candidate slabs, 3 runs (at most 128 atoms): from 55 s (1 face) to 4.4 min (12 faces) on 16 vCPUs (AMD EPYC), summing to 6.7 min.", "r²SCAN+rVV10 relaxation in a fixed cell, 8 runs (cell with vacuum): from 22 s (24 atoms, 9 k-points, 4 steps) to 64 s (60 atoms, 6 k-points, 6 steps) on 16 vCPUs (AMD EPYC), summing to 4.3 min.", "r²SCAN+rVV10 single point, 9 runs: from 16 s (24 atoms, 4 k-points, cell with vacuum) to 35 s (24 atoms, 9 k-points, cell with vacuum) on 4 vCPUs (AMD EPYC), summing to 3.3 min.", "r²SCAN+rVV10 single point, 7 runs (cell with vacuum): from 13 s (36 atoms, 9 k-points) to 33 s (60 atoms, 6 k-points) on 16 vCPUs (AMD EPYC), summing to 2.5 min.", "r²SCAN+rVV10 single point with band energies, 4 runs (cell with vacuum): from 29 s (36 atoms, 9 k-points, bands at 20 k-points) to 1.9 min (60 atoms, 6 k-points, bands at 14 k-points) on 16 vCPUs (AMD EPYC), summing to 3.9 min.", "r²SCAN+rVV10 single point with band energies, 2 runs (12 atoms, bands at 1 k-point): 13 s (3×3×3 k-mesh) and 16 s (36 k-points) on 4 vCPUs (AMD EPYC).", "HSE06 single point with band energies (12 atoms, 36 k-points, bands at 1 k-point): 30 s on 16 vCPUs (AMD EPYC).", "HSE06 single point, 4 runs (cell with vacuum): from 32 s to 51 s (both of those: 24 atoms, 4 k-points) on 16 vCPUs (AMD EPYC), summing to 2.8 min.", "Together these used 5.8 vCPU-hours.", "These runs were for 4 cuts of its faces together."]}}